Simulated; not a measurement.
{"formula": "ZrIr3", "space_group": "Pm-3m", "property": "surface energy and work function", "of": {"face": "(1 1 1)", "termination": "ZrIr3, with ZrIr3 at 2.28 Å beneath it as cut"}, "method": {"name": "r²SCAN on a slab", "program": "dft", "known_error": "In our r²SCAN tests, work functions were 0.2 eV too low on average and up to 0.7 (37 faces of 16 crystals), and five elements' mean surface energies within 21% of measurement; compounds' are untested."}, "notes": ["The surface stress is rough: in our test on one face of a metal, it went from 0.8 to 1.9 N/m with the mesh and the thickness.", "The cut breaks 22.1 Ir–Ir (2.80 Å) and 22.1 Zr–Ir (2.80 Å) bonds per nm², for the two new faces together.", "The slab is bare and stoichiometric. A learned potential (PET-OMat) chose its cut and starting positions, from which r²SCAN relaxed it. A reconstruction may have been missed, and no other thickness was tried.", "The values leave out spin–orbit coupling."], "structure": {"cell": {"a": 3.955}, "sites": [["Zr", "1a", 0, 0, 0], ["Ir", "3c", 0, 0.5, 0.5]], "relaxed_in": "r²SCAN", "starting_structure": "a measured one from the Crystallography Open Database", "slab": {"atoms": 28, "thickness_A": 16.0, "surface_cell": {"a": 5.59, "b": 5.59, "gamma": 60.0}}}, "values": {"surface_energy_J_per_m2": 2.59, "work_function_eV": 4.7, "tensile_surface_stress_averaged_over_directions_N_per_m": 2.5, "outer_atoms_move_out_from_slab_middle_A": {"Zr": -0.01, "Ir": -0.09}}, "ground_state": {"method": "r²SCAN", "program": "dft", "energy_above_hull_meV_per_atom": 0, "magnetic_order": "none"}, "run_times": {"this_property": ["The learned potential PET-OMat, first guess at the structure, which DFT may not use (4 atoms): 9 s on 4 vCPUs (AMD EPYC).", "The learned potential PET-OMat, screening and relaxations of candidate slabs, 3 runs (at most 112 atoms): from 24 s (1 face) to 61 s (8 faces) on 16 vCPUs (AMD EPYC), summing to 1.9 min.", "r²SCAN relaxation in a fixed cell, 5 runs (cell with vacuum): from 16 s (28 atoms, 49 k-points, 5 steps) to 72 s (48 atoms, 35 k-points, 5 steps) on 16 vCPUs (AMD EPYC), summing to 3.2 min.", "r²SCAN single point, 4 runs (cell with vacuum): from 20 s (28 atoms, 100 k-points) to 72 s (48 atoms, 70 k-points) on 16 vCPUs (AMD EPYC), summing to 2.9 min.", "r²SCAN single point, 6 runs: from 10 s (4 atoms, 3,332 k-points) to 60 s (8 atoms, 1,680 k-points) on 4 vCPUs (AMD EPYC), summing to 3.0 min.", "Together these used 2.3 vCPU-hours.", "These runs were for 5 cuts of its faces together."]}}